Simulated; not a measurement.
{"formula": "RuIrO4", "space_group": "I4_1md", "property": "optical response and colour of a metal", "method": {"name": "r²SCAN", "program": "dft", "known_error": "In our tests on 21 metals, its reflectance near 633 nm missed the measured one by 4 percentage points in the median, but by 19 to 28 in copper, TiN and AuAl₂, and in an earlier test by 38 in VN."}, "notes": ["The spectrum is that of independent particles, without local fields or spin–orbit coupling. The free electrons' damping isn't calculated, but taken as 0.1 eV. The transitions between bands are smeared by 0.1 eV, and their lifetimes, which would smooth peaks and dips, are left out.", "A reflectance is a flat surface's at normal incidence, and the colour is that of its mirror reflection in daylight. They and ε are means over polarisations. The film is free-standing and has that mean ε, and the sunlight is AM1.5G. The sphere is far smaller than the wavelength, and a value for a range is a mean over photon energy. The dip is the lowest clear local minimum from 390 to 750 nm, and its place is only rough.", "These are the figures of the magnetic order that is given, and can change much with that order. The plasma energy and colour can be far off if the moments are false.", "The lowest plasmon is taken as the first energy at which ε₁ rises through zero with an ε₂ under 2, or under 5 if that zero is sharp. The strongest peak of energy loss can lie far higher. Over 8 eV ε₁ often grazes zero, so the plasmon can be many eV wide, and another zero could have counted. Its energy hasn't been tested against measurement.", "The remaining notes are on the crystal's structure and ground state.", "Without a U, r²SCAN can turn an insulating oxide or halide with moments into a metal.", "The magnetic orders were compared without spin–orbit coupling, which is strong on Ru, and can change which is lowest.", "r²SCAN can give a metal moments that are too large, or that the real one lacks, and can choose the wrong order."], "values": {"unscreened_plasma_energy_of_free_electrons_eV": 1.98, "least_unscreened_plasma_energy_over_polarisations_eV": 1.39, "polarisation_of_plasmon_and_onset": "across c", "lowest_plasmon_eV": 8.57, "interband_onset_eV": null, "reflectance_percent": {"450 nm": 18, "550 nm": 22, "633 nm": 42, "650 nm": 44}, "permittivity_at_633_nm": {"ε1": -1.9, "ε2": 6.7}, "dip_in_reflectance": {"wavelength_nm": 500, "reflectance_percent": 15}, "interband_ε2": {"0.5 eV": 36, "0.75 eV": 30, "1 eV": 20, "1.25 eV": 16, "1.5 eV": 14, "2 eV": 6.0, "3 eV": 3.9, "5 eV": 5.5}, "plasmonic_quality_−ε1/ε2_at_633_nm": 0.28, "colour_CIELAB": {"L*": 57, "a*": 21, "b*": 13, "C*": 25}, "sunlight_absorbed_by_an_opaque_piece_percent": 59, "daylight_through_a_10_nm_film_percent": 68, "width_of_hyperbolic_range_eV": 0.0, "absorption_of_a_small_sphere_in_water_um2_per_um3": {"400 to 700 nm": 19, "700 to 1350 nm": 9.7}, "mean_interband_ε2_from_800_to_2500_nm": 23}, "structure": {"cell": {"a": 6.344, "c": 6.286}, "sites": [["Ru", "4a", 0, 0, 0], ["Ir", "4a", 0, 0, 0.4986], ["O", "8b", 0, 0.1926, 0.7502], ["O", "8b", 0, 0.1926, 0.2484]], "relaxed_in": "r²SCAN", "starting_structure": "a calculated one from the Open Quantum Materials Database"}, "ground_state": {"method": "r²SCAN", "program": "dft", "energy_above_hull_meV_per_atom": 0, "magnetic_order": "antiferromagnetic"}, "notes_on_the_results": {"notes": ["The free electrons' plasma energy is 1.98 eV (2.2 across c and 1.4 along c). The plasmon is given for light polarised across c, where the crystal conducts best. That polarisation's ε₁ first rises through zero at 0.42 eV, but with an ε₂ of 38 that is too damped to count as a plasmon. The lowest zero that is sharp, or has little loss, is the plasmon at 8.57 eV.", "Up to 8 eV, the mean ε₂ of the transitions between bands has local peaks of 36 at 0.5 eV, 6.8 at 3.8 eV, 6.8 at 5.6 eV and 7.9 at 7.4 eV. For light polarised across c, the ε₂ of the transitions between bands is already over 1 at 0.3 eV, the lowest energy that is looked at, so no onset is given. A clear window, in which it stays under 1 just above the plasmon, is looked for only where the plasmon lies under 5 eV.", "At 633 nm, by axis, ε is −1.0 + 6.1i across c and −3.6 + 7.9i along c. Depending on the polarisation, it reflects 38% across c and 50% along c, a contrast of 12 points.", "Between 0.5 and 5 eV, a small sphere of it in water absorbs with its most prominent peak at 2.10 eV, where its cross-section for each volume is 35 μm² per μm³ and ε is −2.1 + 5.2i for the polarisation that absorbs most. The sphere's plasmon needs ε₁ near −3.5 and a small ε₂.", "From 1.13 eV to 1.52 eV, ε₁ is negative for one polarisation and positive for another, and that is the widest of several such stretches. But to count as hyperbolic it has to be larger in size than ε₂ in both, and no such range is 0.05 eV wide. Within that stretch it comes nearest at 1.42 eV, where ε is −1.2 + 14i across c and 1.5 + 18i along c.", "The remaining notes are on the crystal's structure and ground state.", "Spin–orbit coupling takes the ground state's density of states at the Fermi level from 0.23 to 0.28 per eV per atom."]}, "run_times": {"this_property": ["r²SCAN single point with independent-particle optics (12 atoms, 9×9×9 k-mesh, 63 empty bands, spin-polarised): 24 min on 16 vCPUs (AMD EPYC)."]}}